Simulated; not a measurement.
{"formula": "Rb3BrCl2", "space_group": "Immm", "property": "electric field gradients and quadrupole couplings", "method": {"name": "r²SCAN+rVV10", "program": "dft", "known_error": "In our tests on 74 crystals, 83 quadrupole couplings of various elements lay typically 10% from the measured ones, and within 25% four times in five, though small ones can be far off."}, "notes": ["The gradients are for atoms at rest. Vzz is the tensor's principal value of largest size. A coupling is the size of eQVzz/h, for the isotope's tabulated quadrupole moment Q (Stone, IAEA, INDC(NDS)-0833, 2021). A site's number counts its element's sites in the structure's order.", "The remaining notes are on the crystal's structure and ground state.", "The gap of a halide in r²SCAN+rVV10 is typically 25 to 35% too narrow, by our tests."], "caution": "Some of these results are doubtful; see the notes after them.", "structure": {"cell": {"a": 4.695, "b": 6.66, "c": 14.104}, "sites": [["Rb", "2a", 0, 0, 0], ["Rb", "4i", 0, 0, 0.3257], ["Br", "2d", 0.5, 0, 0.5], ["Cl", "4j", 0.5, 0, 0.165]], "relaxed_in": "r²SCAN+rVV10", "starting_structure": "a calculated one from the Alexandria database"}, "values": {"sites": {"Rb1": {"Vzz_1e21_V_per_m2": -0.84, "asymmetry": 0.7, "isotope": "87Rb", "quadrupole_coupling_size_MHz": 2.71, "highest_NQR_line_MHz": 1.46}, "Rb2": {"Vzz_1e21_V_per_m2": 0.63, "asymmetry": 0.37, "isotope": "87Rb", "quadrupole_coupling_size_MHz": 2.04, "highest_NQR_line_MHz": 1.04}, "Br": {"Vzz_1e21_V_per_m2": 0.99, "asymmetry": 0.5, "isotope": "79Br", "quadrupole_coupling_size_MHz": 7.42, "highest_NQR_line_MHz": 3.86}, "Cl": {"Vzz_1e21_V_per_m2": -0.21, "asymmetry": 0.96, "Vzz_axis": "along c", "isotope": "35Cl", "quadrupole_coupling_size_MHz": 0.423, "highest_NQR_line_MHz": 0.242}}}, "ground_state": {"method": "r²SCAN+rVV10", "program": "dft", "energy_above_hull_meV_per_atom": 9, "magnetic_order": "none"}, "notes_on_the_results": {"notes": ["By Löwdin's projections, Cl's p orbital along the axis of Vzz holds 1.94 electrons, and the two across it 1.94 each on average. These counts move charge from anions to cations, so they compare only between sites with like neighbours, and to about 0.03 electron. In our tests an imbalance of under 0.2 electron followed the gradient poorly.", "Where the asymmetry is near 1, Vzz's sign and axis say little."]}, "run_times": {"this_property": ["r²SCAN+rVV10 single point with electric field gradients (6 atoms, 200 k-points): 23 s on 4 vCPUs (Intel Xeon).", "r²SCAN+rVV10 single point (6 atoms, 200 k-points): 29 s on 4 vCPUs (Intel Xeon).", "Together these used 3.5 vCPU-minutes."]}}